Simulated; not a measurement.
{"formula": "YBiSe3", "space_group": "P2_1/m", "property": "point defect", "of": {"defect": "interstitial Se"}, "method": {"name": "HSE06 supercell at one k-point, with the atoms held where r²SCAN+rVV10 left them after a search in PBEsol, and corrected for its size", "program": "VASP 6.6.1, with our DFT code for the band gap and the permittivities, and pydefect 0.10.1 for the correction"}, "notes": ["Charges from +4 to −2 were calculated, in a supercell of 50 atoms whose images lie 10.9 Å apart. There, at one mean-value k-point, away from Γ, VASP relaxed 23 defect structures with PBEsol, and then, with r²SCAN+rVV10, the best at each charge that the defect held. A relaxation stops, often at its first step in the second functional, once it is predicted to gain under 4 meV more in the first or 8 meV in the second, and that gain is counted. One that runs out of steps may have up to 50 meV left. The size correction (after Kumagai and Oba) uses a static permittivity of 12 to 38 by axis.", "Each charge's spin was chosen at a k-point that splits degenerate levels, and in PBEsol unless another came close there, so a higher one may be the true one. Only its likeliest places were calculated, so a lower one may have been missed. Only the nearest neighbours are listed, so longer bonds may be left out.", "The remaining notes are on the crystal's structure and ground state.", "Without spin–orbit coupling, the gap in r²SCAN+rVV10 of a compound of Pb, Bi or Po can be far wider than the real one, as it is in PbTe and Bi₂Te₃.", "With spin–orbit coupling a gap in r²SCAN+rVV10 is usually too narrow, so it needn't be nearer the real one than the gap without."], "caution": "Some of these results are doubtful; see the notes after them.", "values": {"host_band_gap_eV": 1.92, "stable_charges": [4, 3, 2, 0, -2], "further_charges_may_be_stable": true, "transition_levels": [{"charges": "+4/+3", "above_valence_band_eV": 0.27, "below_conduction_band_eV": 1.65}, {"charges": "+3/+2", "above_valence_band_eV": 0.39, "below_conduction_band_eV": 1.53}, {"charges": "+2/0", "above_valence_band_eV": 0.44, "below_conduction_band_eV": 1.48}, {"charges": "0/-2", "above_valence_band_eV": 1.45, "below_conduction_band_eV": 0.47}]}, "structure": {"cell": {"a": 7.117, "b": 4.118, "c": 10.389, "beta": 100.81}, "sites": [["Y", "2e", 0.235, 0.25, 0.4784], ["Bi", "2e", 0.3505, 0.25, 0.8555], ["Se", "2e", 0.5559, 0.25, 0.3531], ["Se", "2e", 0.748, 0.25, -0.0154], ["Se", "2e", 0.9761, 0.25, 0.6638]], "relaxed_in": "r²SCAN+rVV10", "starting_structure": "a calculated one from the Alexandria database"}, "ground_state": {"method": "r²SCAN+rVV10", "program": "our DFT code", "energy_above_hull_meV_per_atom": 36, "magnetic_order": "none"}, "notes_on_the_results": {"notes": ["VASP then ran HSE06 on eight of the defect's structures and on the perfect cell, with the atoms held. Those are the states that were stable in r²SCAN or might become so, and the hybrid hasn't tested any other charge. The valence-band top is the perfect cell's highest level, moved by r²SCAN's step from its k-point to the true top, and the gap of 1.9 eV is HSE06's by our DFT code. These values leave out spin–orbit coupling, which narrows the ground state's gap by 0.78 eV.", "As the Fermi level rises through the gap, the defect's charge goes from +4 to +3, then +2, then 0, then −2. (+4/+3) lies 0.27 eV above the valence-band top and 1.65 eV below the conduction-band bottom. (+3/+2) lies 0.39 eV above the valence-band top and 1.53 eV below the conduction-band bottom. (+2/0) lies 0.44 eV above the valence-band top and 1.48 eV below the conduction-band bottom. It takes more than one electron at once, but there the charge +1 lies 0.05 eV higher, so near that a negative U isn't shown. (0/−2) lies 1.45 eV above the valence-band top and 0.47 eV below the conduction-band bottom. It takes more than one electron at once (negative U), and there the charge −1 lies 0.48 eV higher.", "Counting from the valence-band top, the study from r²SCAN+rVV10's energies, in the same gap, has (+4/+2) at 0.25 eV; (+2/0) at 0.40 eV; (0/−2) at 1.40 eV.", "At a charge of −2, it has 3 Bi at 2.89 to 2.94 Å, 1 Y at 3.00 Å and 3 Se at 3.13 Å. At a charge of 0, it has 1 Se at 2.41 Å and 1 Bi at 2.77 Å, and one Se atom has moved 1.2 Å away from it. At a charge of +2, it has 4 Se at 2.61 to 2.84 Å and 1 Y at 3.03 Å. At a charge of +3, with one unpaired electron and 38% of the atoms' spin on one Se, it has 3 Se at 2.45 to 2.97 Å. At a charge of +4, it has 3 Se at 2.42 to 2.51 Å.", "That near the valence-band top, and at so high a charge, (+4/+3) may not lie in the gap at all, given the error of the correction for the cell's size. The search stops at a charge of +4, though the defect has more electrons to lose. So a level may be missing where the Fermi level is low.", "The charge +3 is stable by only 0.06 eV, which is within this method's error, so it may not be stable at all."], "on_the_method": {"known_error": "This sort of defect wasn't checked systematically, but donors' levels deeper than 0.1 eV were 0.3 eV from measured ones on average, and anion vacancies' 0.5 eV."}}, "run_times": {"this_property": ["Our DFT code, r²SCAN single point, 2 runs (10 atoms): 10 s (36 k-points) and 18 s (144 k-points) on 4 vCPUs (AMD EPYC).", "Our DFT code, r²SCAN single point with band energies (10 atoms, 36 k-points, bands at 89 k-points): 8 s on 16 vCPUs (AMD EPYC).", "Our DFT code, r²SCAN single point with band energies, 2 runs (10 atoms, 36 k-points): 14 s (bands at 19 k-points) and 16 s (bands at 41 k-points) on 4 vCPUs (AMD EPYC).", "Our DFT code, HSE06 single point with band energies (10 atoms, 36 k-points, bands at 5 k-points): 2.4 min on 16 vCPUs (AMD EPYC).", "Our DFT code, r²SCAN single point with band energies (10 atoms, 72 k-points, bands at 4 k-points): 16 s on 4 vCPUs (AMD EPYC).", "Our DFT code, r²SCAN DFPT Γ-point phonons, permittivity and Born charges with their ground state (10 atoms, 48 k-points, further k-points of its own for the field's response): 1.7 min on 16 vCPUs (AMD EPYC).", "pydefect, finite-size charge corrections, 34 runs: 2 to 7 s each on 4 vCPUs (AMD EPYC), summing to 1.7 min.", "Its runs, timed or not, include those on the perfect crystal, and the semilocal search for the defect's structures."]}}